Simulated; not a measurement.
{"fragment": "Rh(CO)", "formula": "RhCO", "covered_by": "AlCl*, 5 in the cell, or 4.9 a nm²", "face": "RhAl(110)", "about": "Part of a network of reactions for the thermal atomic layer deposition of RhAl on itself. The slab was cut from the crystal at rev-vdW-DF2's lattice (a = 2.990 Å), and is 6.4 Å thick, with its lowest 50% of atoms held and Al and Rh outermost. In rev-vdW-DF2 it had the lowest surface energy of 8 endings of 5 low-index faces that aren't polar, each in its smallest cell, at chemical potentials midway between those of the film's equilibria with its two neighbouring solids. In rev-vdW-DF2's tests of this slab with Cl, CO and an adatom, a finer k-mesh than the energies' moved an energy of adsorption by up to 0.04 eV (2.3%), a wider cell (where the site was the same) by 0.009 eV (0.5%), and more held layers by 0.06 eV (3.7%), where the percentages are of those energies' mean size.", "method": "Plane-wave PAW DFT in our DFT code. rev-vdW-DF2 made the structures and vibrations, from starts that learned potentials proposed, and r²SCAN+rVV10, optB88-vdW and RPBE are single points on those structures. optB88-vdW is close kin to rev-vdW-DF2, so their agreement shows little. RPBE has no dispersion, so it binds large fragments too weakly, to the slab and to each other. A star marks what is adsorbed. Energies are electronic, with no zero-point energy unless they say so. PET-MAD ran with D3 dispersion. The slab is Al32Rh32, with its lowest 32 atoms held, in a cell of 1.01 nm² by 25 Å, with a dipole correction. Its k-mesh is 2×2 shifted for structures and 3×3 for energies, which are extrapolated from a Gaussian smearing of 0.2 eV. Each energy had a search for lower electronic states. rev-vdW-DF2's also tested for a magnet, and the other methods have spin only where it found one. In a bond or a structure the slab's atoms are marked (s) and the layer's (l), and z is from the slab's highest atom under the layer alone. Atoms count as bonded within 1.22 times the sum of their covalent radii plus 0.1 Å, and hollows of different stacking aren't told apart. Wavenumbers are with the slab held still, so by the reduced mass the stretch of a bond to one of its atoms is too low, by up to about half where that atom is much the lighter. The layer is held still too, so the stretch of a heavy atom's bond to one of its light atoms can be several times too low. The layer's copies are spectators, and whatever the equation names is added to them. Every structure has that same count, which stay whole on the slab but are arranged anew, and its energy is taken against the layer alone, as its own search arranged it, which needn't be the lowest way. What is added can squeeze the spectators into the rest of a small cell, which can cost more than on a wide face at this coverage. Only a metal atom that is added, bare or in a complex, may bond to spectators, and not if one of its ligands is their like. Any other bond to one counts as another species, and so as another step. Whether such a layer would form, or last at a process's temperature, isn't tested here.", "the_layer_alone_in_rev-vdW-DF2": {"copies_by_their_bonds": {"Al to 2 Al and 2 Rh": 5}, "contacts_of_bonding_length_between_copies": {"Al–Cl": 1, "Al–Al": 1}}, "known_errors": ["Against 9 binding energies of H, O and small molecules on Ru, Rh and Ir, derived from measurements, the mean absolute error was 0.33 eV (29% of the mean size) in rev-vdW-DF2, 0.49 (43%) in r²SCAN+rVV10, 0.33 (29%) in optB88-vdW and 0.29 (25%) in RPBE. In rev-vdW-DF2, all of them were too strong. RPBE's error is mostly that of NH₃ and two alkanes, which it binds too weakly or not at all. In rev-vdW-DF2, 7 differences between them of over 0.2 eV (0.61 on average) were 25% off, and 100% had the right sign. So rev-vdW-DF2 missed our pass mark (0.2 eV and 25%, with differences under 50% off and 85% right in sign). Trends between faces are barely tested. No measured case had a halogen, a precursor or a large ligand, or was on Mo or a compound.", "In all 26 whole reactions that were checked against tabulated enthalpies (of metal halides, carbonyls and RuO₄), all four methods put the way from the gaseous precursor to the film too far uphill, by a mean 1.6 to 1.9 eV a molecule (47% to 57% of the mean size). Their spread doesn't show this error, and how it's shared among the steps is unknown.", "That check is of clean faces. Among spectators only two values were checked, water's binding among O on Ru and CO's barrier to burning among O on Rh (with 0.44 of a layer, against the measured 0.5), and the mean absolute error was 0.18 eV (20% of the mean size) in rev-vdW-DF2, 0.33 (37%) in r²SCAN+rVV10, 0.18 (21%) in optB88-vdW and 0.27 (30%) in RPBE. These are too few for a pass.", "A lower arrangement may exist. A fragment that is no step's reactant has seldom had such a start.", "Of 161 random states and tops on covered faces, a search twice as long from another seed found one lower by over 0.1 eV for 29 (18%), by 1.12 eV at most, and only a higher one for 25. It found one for 1 of the 2 that had none.", "In 14 random cases with no spin in the narrower cells, VASP's r²SCAN+rVV10 gave the saddles' heights over their two ends within 0.008 eV of this program's on average (1.0% of their mean size), and 0.04 eV at worst."], "search": "The learned potential PET-MAD relaxed 72 starts, and then 32 changes to the lowest. Some were set aside, as it bonded to a spectator (13 starts); a spectator broke up (3 starts); it broke up (2 starts). Another learned potential relaxed the lowest again. DFT relaxed 3 of the proposed structures.", "reaction": "Rh(solid) + CH4(g) + H2O(g) → Rh(CO)* + 3 H2(g)", "its_energy_eV": {"covered": {"rev-vdW-DF2": -0.08, "r²SCAN+rVV10": 0.07, "optB88-vdW": -0.19, "RPBE": 0.18, "range": "0.37 eV, 285% of their mean size (0.26 eV without RPBE)", "signs": "differ"}, "clean": {"rev-vdW-DF2": 1.74, "r²SCAN+rVV10": 1.92, "optB88-vdW": 1.57, "RPBE": 1.8}}, "rise_from_the_clean_face_eV": {"rev-vdW-DF2": -1.81, "r²SCAN+rVV10": -1.85, "optB88-vdW": -1.76, "RPBE": -1.62, "range": "0.23 eV, 13% of their mean size (0.09 eV without RPBE)", "signs": "agree"}, "in_rev-vdW-DF2": {"bonded": "Rh to 2 Al and 2 Rh; Rh to a spectator's Al (×4)", "bonded_on_the_clean_face": "Rh to 2 Al and 2 Rh", "bonds_to_the_slab_Å": {"Rh1–Al(s)": [2.56, 2.59], "Rh1–Rh(s)": [2.91, 2.99]}, "own_bonds_Å": {"Rh1–C2": 1.9, "C2–O3": 1.15}, "bader_charge_e": -2.16, "bader_charges_e": {"Rh1": -2.02, "C2": 0.95, "O3": -1.08}, "work_function_eV": {"the_layer_alone": 5.34, "with_it": 5.93}, "wavenumbers_cm-1": "61 87 147 163 170 377 412 463 2029", "to_the_nearest_spectators_Å": ["Rh1–Al(l) 2.53", "Rh1–Al(l) 2.54", "Rh1–Al(l) 2.54", "Rh1–Al(l) 2.57"], "structure_Å": "Rh1 0.00 0.00 1.85; C2 0.01 -0.02 3.75; O3 0.00 -0.03 4.90; Al(s) 0.94 1.19 -0.22; Al(s) -0.83 -1.36 -0.18; Rh(s) -1.73 1.12 -0.20; Rh(s) 1.82 -1.32 -0.12; Al(l) -0.81 2.39 1.78; Al(l) -2.50 -0.41 1.86; Al(l) 0.80 -2.41 1.92; Al(l) 2.55 0.28 1.88"}, "run_times": ["a search for a fragment's layers with the learned potential PET-MAD (86 atoms): 1,918 s on 16 vCPUs (AMD EPYC).", "anneals by molecular dynamics, and relaxations with a learned potential, and not DFT (74 atoms): 117 s on one shared H100.", "relaxations with a learned potential, and not DFT, 2 runs (74 to 77 atoms): 1 to 2 s each on one shared H100.", "rev-vdW-DF2 relaxation of a slab in our DFT code, 8 runs (74 to 77 atoms): 54 to 135 s each on 16 vCPUs (AMD EPYC, Intel Xeon).", "rev-vdW-DF2 single point on a slab in our DFT code, with a search for lower electronic states, 3 runs (74 to 77 atoms): 17 to 460 s each on 16 vCPUs (AMD EPYC, Intel Xeon).", "a search for a fragment's poses with the learned potential PET-MAD (67 atoms): 224 s on 16 vCPUs (AMD EPYC).", "a search for a fragment's poses among spectators with the learned potential PET-MAD (77 atoms): 398 s on 16 vCPUs (AMD EPYC).", "r²SCAN+rVV10 single point on a slab in our DFT code, with a search for lower electronic states, 2 runs (74 to 77 atoms): 116 to 121 s each on 16 vCPUs (AMD EPYC).", "optB88-vdW single point on a slab in our DFT code, with a search for lower electronic states, 2 runs (74 to 77 atoms): 44 to 124 s each on 16 vCPUs (AMD EPYC, Intel Xeon).", "RPBE single point on a slab in our DFT code, with a search for lower electronic states, 2 runs (74 to 77 atoms): 21 to 38 s each on 16 vCPUs (AMD EPYC).", "rev-vdW-DF2 force constants of an adsorbate by finite differences in our DFT code (77 atoms): 164 s on 16 vCPUs (AMD EPYC)."]}